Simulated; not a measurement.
{"formula": "SnAsN", "space_group": "P2_1/c", "property": "Bader charges", "method": {"name": "r²SCAN+rVV10, with Bader's analysis of the density", "program": "our DFT code", "known_error": "In our tests on over 100 crystals, our DFT code's and VASP's mean charges of an element differed by 0.01 e in the median, and by about 0.3 e at most, in perchlorates, where our DFT code's match a calculation with all the electrons."}, "notes": ["A Bader charge is not an oxidation state: in a salt it's usually smaller, and in an alloy it also counts how the atoms share the space.", "Our own script averages the atoms' charges, and gives any maximum of the density on a bond between two like atoms of a non-metal or metalloid to those atoms.", "Electrons between the atoms, as in an electride, count as an atom's unless the density has a maximum there.", "The values leave out spin–orbit coupling."], "structure": {"cell": {"a": 9.722, "b": 3.973, "c": 7.932, "beta": 100.54}, "sites": [["Sn", "4e", 0.1193, 0.2502, 0.4016], ["As", "4e", 0.1688, 0.7493, 0.163], ["N", "4e", 0.4785, 0.0966, 0.4533]], "relaxed_in": "r²SCAN+rVV10", "starting_structure": "a calculated one from the Alexandria database"}, "values": {"mean_charges_e": {"Sn": 0.7, "As": -0.67, "N": -0.02}, "mean_basin_volumes_Å3": {"Sn": 23.6, "As": 30.7, "N": 19.4}}, "ground_state": {"method": "r²SCAN+rVV10", "program": "our DFT code", "energy_above_hull_meV_per_atom": 105, "magnetic_order": "none"}, "notes_on_the_results": {"notes": ["The basins leave out 2% of the cell, where the density is under 0.001 electrons per bohr³."]}, "run_times": {"this_property": ["Our DFT code, r²SCAN+rVV10 single point with Bader charges (12 atoms, 300 k-points): 19 s on 16 vCPUs (AMD EPYC)."]}}